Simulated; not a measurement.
{"formula": "NaRuO3", "space_group": "R-3", "property": "magnetic ground state among collinear orders", "method": {"name": "r²SCAN", "program": "dft", "known_error": "On insulators without a U in our tests, it told rightly whether a magnet has a net moment or is an antiferromagnet in 124 of 135, missed measured ordered moments by 0.4 μB on average, and gave an order to 9 of 22 that really have none. Its competing phases and elements may have used any of our builds. Put on one zero, their energies agreed within 0.13 meV per atom in nine of ten, but about one magnetic run in fifty ended in another state."}, "notes": ["The moments are spins alone, and a site's is that within a sphere whose radius is about 0.4 of its atom's shortest bond. That holds only a third to three quarters of a 4d or 5d ion's spin."], "caution": "Some of these results are doubtful; see the notes after them.", "structure": {"cell": {"a": 5.243, "c": 15.451}, "sites": [["Na", "6c", 0, 0, 0.1393], ["Ru", "6c", 0, 0, 0.3376], ["O", "18f", 0.0077, 0.3874, 0.9313]], "relaxed_in": "r²SCAN", "starting_structure": "a calculated one from the Open Quantum Materials Database"}, "values": {"magnetic_order": "antiferromagnetic", "kind_of_order_is_decided_in_this_method": true, "net_moment_μB_per_formula_unit": 0.0, "site_moments_μB": {"Ru": [1.4, -1.4]}, "list_of_orders": [{"order": "spins opposed in all of the Ru–Ru pairs at 3.00 Å and all at 5.08 Å", "energy_meV_per_magnetic_atom": -158}, {"order": "the ground state's order (spins opposed in all of the Ru–Ru pairs at 3.00 Å and none at 5.08 Å)", "energy_meV_per_magnetic_atom": -157}, {"order": "spins opposed in 2/3 of the Ru–Ru pairs at 3.00 Å and all at 5.08 Å", "energy_meV_per_magnetic_atom": -109}, {"order": "spins opposed in 2/3 of the Ru–Ru pairs at 3.00 Å and none at 5.08 Å", "energy_meV_per_magnetic_atom": -108}, {"order": "parallel spins", "energy_meV_per_magnetic_atom": 0}]}, "ground_state": {"method": "r²SCAN", "program": "dft", "energy_above_hull_meV_per_atom": 0}, "notes_on_the_results": {"notes": ["By their coarse meshes of k-points, the list's energies can be several meV off.", "Spins are opposed in all of the Ru–Ru pairs at 3.03 Å.", "This is the lowest state found from nine collinear starts. The list's distances and energies, per Ru, are from rougher runs with fewer k-points, on the structure relaxed from parallel spins. With the two compared states relaxed and with the full k-points, this state lies 207 meV per Ru below parallel spins. The order that is lowest in the list has no final run to set against this one, so the pattern of the opposed spins is in doubt. The list leaves out further states, from −65 up.", "Without a U, the gap in r²SCAN of a compound with moments on an open d shell can be several times too narrow.", "The ground state leaves out spin–orbit coupling, which is strong on Ru, and can change or remove the moments, and with them the order and any gap."]}}